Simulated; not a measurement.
{"formula": "Ca2PdIn3", "space_group": "P6_3/mmc", "property": "optical response and colour of a metal", "method": {"name": "r²SCAN", "program": "dft", "known_error": "In our tests on 21 metals, its reflectance near 633 nm missed the measured one by 4 percentage points in the median, but by 19 to 28 in copper, TiN and AuAl₂, and in an earlier test by 38 in VN."}, "notes": ["The spectrum is that of independent particles, without local fields or spin–orbit coupling. The free electrons' damping isn't calculated, but taken as 0.1 eV. The transitions between bands are smeared by 0.1 eV, and their lifetimes, which would smooth peaks and dips, are left out.", "A reflectance is a flat surface's at normal incidence, and the colour is that of its mirror reflection in daylight. They and ε are means over polarisations. The film is free-standing and has that mean ε, and the sunlight is AM1.5G. The sphere is far smaller than the wavelength, and a value for a range is a mean over photon energy.", "The lowest plasmon is taken as the first energy at which ε₁ rises through zero with an ε₂ under 2, or under 5 if that zero is sharp. The strongest peak of energy loss can lie far higher. Over 8 eV ε₁ often grazes zero, so the plasmon can be many eV wide, and another zero could have counted. Its energy hasn't been tested against measurement."], "structure": {"cell": {"a": 5.984, "c": 9.233}, "sites": [["Ca", "4f", "1/3", "2/3", 0.0569], ["Pd", "2a", 0, 0, 0], ["In", "6h", 0.8349, 0.6698, 0.25]], "relaxed_in": "r²SCAN", "starting_structure": "a calculated one from the Alexandria database"}, "values": {"unscreened_plasma_energy_of_free_electrons_eV": 4.11, "least_unscreened_plasma_energy_over_polarisations_eV": 3.79, "polarisation_of_plasmon_and_onset": "across c", "lowest_plasmon_eV": 11.41, "interband_onset_eV": null, "reflectance_percent": {"450 nm": 54, "550 nm": 58, "633 nm": 58, "650 nm": 60}, "permittivity_at_633_nm": {"ε1": -7.9, "ε2": 13}, "interband_ε2": {"0.5 eV": 45, "0.75 eV": 48, "1 eV": 40, "1.25 eV": 40, "1.5 eV": 28, "2 eV": 13, "3 eV": 9.9, "5 eV": 5.1}, "plasmonic_quality_−ε1/ε2_at_633_nm": 0.59, "colour_CIELAB": {"L*": 80, "a*": -2, "b*": 3, "C*": 3}, "sunlight_absorbed_by_an_opaque_piece_percent": 37, "daylight_through_a_10_nm_film_percent": 32, "width_of_hyperbolic_range_eV": 0.0, "absorption_of_a_small_sphere_in_water_um2_per_um3": {"400 to 700 nm": 21, "700 to 1350 nm": 5.2}, "mean_interband_ε2_from_800_to_2500_nm": 40}, "ground_state": {"method": "r²SCAN", "program": "dft", "energy_above_hull_meV_per_atom": 59, "magnetic_order": "none"}, "notes_on_the_results": {"notes": ["The free electrons' plasma energy is 4.11 eV (4.3 across c and 3.8 along c). The plasmon is given for light polarised across c, where the crystal conducts best. That polarisation's ε₁ first rises through zero at 0.90 eV, but with an ε₂ of 44 that is too damped to count as a plasmon. The lowest zero that is sharp, or has little loss, is the plasmon at 11.41 eV.", "For light polarised across c, the ε₂ of the transitions between bands is already over 1 at 0.3 eV, the lowest energy that is looked at, so no onset is given. A clear window, in which it stays under 1 just above the plasmon, is looked for only where the plasmon lies under 5 eV.", "At 633 nm, by axis, ε is −12 + 16i across c and 0.68 + 8.1i along c. Depending on the polarisation, it reflects 68% across c and 37% along c, a contrast of 31 points.", "The absorption of a small sphere of it in water has no strong, clear peak between 0.5 and 5 eV, but rises to 105 μm² per μm³ by 5 eV. The sphere's plasmon needs ε₁ near −3.5 and a small ε₂.", "From 1.93 eV to 2.73 eV, ε₁ is negative for one polarisation and positive for another, and that is the widest of several such stretches. But to count as hyperbolic it has to be larger in size than ε₂ in both, and no such range is 0.05 eV wide. Within that stretch it comes nearest at 2.24 eV, where ε is −11 + 13i across c and 7.1 + 11i along c."]}, "run_times": {"this_property": ["r²SCAN single point with independent-particle optics (12 atoms, 320 k-points, 190 bands, k·p interpolation between the k-points): 1.9 min on 4 vCPUs (AMD EPYC)."]}}